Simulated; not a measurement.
{"formula": "Rb2MgZnCl6", "space_group": "R-3m", "property": "orbital make-up of the electronic states", "method": {"name": "r²SCAN+rVV10, with Löwdin's projections of the states", "program": "our DFT code", "known_error": "In our tests on 61 crystals, our DFT code and VASP agreed within 0.05 eV on a centre and 1 point on a share nine times in ten, but another choice of orbitals often changes a share by 10 to 60% of itself, and typically moves a centre by 0.1 eV, or by 0.3 for an early metal's d and 0.7 for a metal's p."}, "notes": ["Our DFT code projects the states on free atoms' orbitals, made orthogonal by Löwdin's method, and our own script averages over energy, so counts and shares are approximate.", "A shell's centre is the mean energy of the middle 80% of its filled states, over all its element's atoms, and its marks are the means around their 10% and 90% points. Its count includes its share of the bonds, so a formally empty shell has one too.", "In our tests against measurement (in arXiv:1505.05245 and arXiv:2007.11150), r²SCAN put the d states of Zn and Cd 1.6 to 3.2 eV too high.", "Energies are from the valence-band top, and states are counted down to −17 eV. A shell may have gaps between its marks, so its centre is a mean and needn't be a level. Weight in a distant band can pull a mark far out, and the centre too.", "The shares of the highest filled and the lowest empty state are means over any states that are degenerate with them. Those within 0.3 eV can differ, since a flatter band nearby can outweigh that state.", "These states are calculated without spin–orbit coupling, which would split Rb 4p.", "The remaining notes are on the crystal's structure and ground state.", "The gap of a halide in r²SCAN+rVV10 is typically 25 to 35% too narrow, by our tests."], "caution": "Some of these results are doubtful; see the notes after them.", "values": {"filled_shells": {"Rb 4p": {"electrons_per_atom": 6.0, "centre_eV": -8.57, "lower_mark_eV": -8.6, "upper_mark_eV": -8.5}, "Zn 3d": {"electrons_per_atom": 10.0, "centre_eV": -5.02, "lower_mark_eV": -5.2, "upper_mark_eV": -4.1}, "Cl 3p": {"electrons_per_atom": 5.7, "centre_eV": -1.39, "lower_mark_eV": -3.3, "upper_mark_eV": -0.3}}, "shares_within_0.3_eV_of_the_valence_band_top_percent": {"Cl 3p": 97, "Zn 3d": 2, "the rest": 1}, "shares_within_0.3_eV_of_the_conduction_band_bottom_percent": {"Cl 3p": 13, "the rest": 87}, "shares_of_the_highest_filled_state_percent": {"Cl 3p": 100}, "shares_of_the_lowest_empty_state_percent": {"Cl 3p": 10, "the rest": 90}}, "structure": {"cell": {"a": 6.994, "c": 35.041}, "sites": [["Rb", "6c", 0, 0, 0.1249], ["Rb", "6c", 0, 0, 0.2908], ["Mg", "3a", 0, 0, 0], ["Mg", "3b", 0, 0, 0.5], ["Zn", "6c", 0, 0, 0.4132], ["Cl", "18h", 0.1612, 0.8388, 0.4566], ["Cl", "18h", 0.1661, 0.8339, 0.6257]], "relaxed_in": "r²SCAN+rVV10", "starting_structure": "a calculated one from the Alexandria database"}, "ground_state": {"method": "r²SCAN+rVV10", "program": "our DFT code", "energy_above_hull_meV_per_atom": 11, "magnetic_order": "none"}, "notes_on_the_results": {"notes": ["The highest energy at which Rb 4p holds most of the states is −8.45 eV, and the next band begins 3.10 eV above that.", "The rest of the states lies in shells that aren't named, such as most elements' outer s, or in no orbital, as between the atoms. At the conduction-band bottom it is so large that the named shells are a poor description. Most metals' empty p shells aren't projected on, so their neighbours' counts and shares take in part of that weight."]}, "run_times": {"this_property": ["Our DFT code, r²SCAN+rVV10 single point with density of states (20 atoms, 5×5×5 k-mesh, 10×10×10 k-mesh for the density of states): 58 s on 16 vCPUs (Intel Xeon)."]}}